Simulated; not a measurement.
{"formula": "SnTcF6", "space_group": "R-3", "property": "refractive index and optical absorption", "method": {"name": "r²SCAN by independent particles, moved to HSE06's gap, without excitons, local fields, phonons or spin–orbit coupling", "program": "dft", "known_error": "We have no test on magnets, and in our tests on 54 other crystals with direct gaps over 1.2 eV, it missed the refractive index measured below the gap by 3% on average."}, "notes": ["In a magnet one shift for all transitions is crude, and those within an ion's own shell, which colour many such crystals, are missing.", "Spin–orbit coupling, which is left out, may change the gap and this spectrum.", "The onsets share the error of HSE06's gap. In our one test on a magnet of a 4d or 5d metal HSE06's gap was about 2 eV wider than the measured one, and in 44 magnetic insulators of 3d metals it missed by 0.7 eV on average.", "The remaining notes are on the crystal's structure and ground state.", "r²SCAN can choose the wrong magnetic order, or give one to a crystal that really has none."], "caution": "The crystal's structure or ground state is in some doubt; see the notes after the results.", "structure": {"cell": {"a": 5.382, "c": 15.474}, "sites": [["Sn", "3a", 0, 0, 0], ["Tc", "3b", 0, 0, 0.5], ["F", "18f", 0.0002, 0.2928, 0.4262]], "relaxed_in": "r²SCAN", "starting_structure": "a guess, made by putting other elements into another crystal's structure, and relaxing or resizing it with learned potentials"}, "values": {"refractive_index_at_long_wavelengths": 1.74, "electronic_permittivity": 3.02, "refractive_index_at_589_nm": 1.78, "refractive_index_at_589_nm_by_polarisation": {"across c": 1.77, "along c": 1.81}, "birefringence_at_long_wavelengths": 0.037, "birefringence_at_589_nm": 0.043, "abbe_number": 21, "onset_of_direct_absorption_at_1_per_μm_eV": 3.76, "onset_above_band_gap_eV": 0.02, "onset_of_direct_absorption_at_10_per_μm_eV": 3.89, "direct_absorption_at_589_nm_per_μm": 0, "efficiency_of_an_ideal_solar_cell_0.5_μm_thick_by_direct_absorption_percent": 0.3}, "ground_state": {"method": "r²SCAN", "program": "dft", "energy_above_hull_meV_per_atom": 1, "magnetic_order": "antiferromagnetic"}, "notes_on_the_results": {"notes": ["Every transition is moved up by 1.28 eV, which makes the least direct gap 3.76 eV, as in HSE06. The band gap in HSE06 is 3.74 eV, and without phonons nothing is absorbed between the two.", "The transition across r²SCAN's least direct gap is weak: its Kane energy 2|p|²/m is 0.11 eV, as a mean over polarisations. No transition at that point up to 3.0 eV higher has a mean Kane energy of 1 eV.", "Up to 11 eV, the mean ε₂, smoothed by 0.1 eV, has 8 peaks, of which the lowest in energy and the most prominent are 1.3 at 4.0 eV, 3.0 at 6.0 eV, 5.0 at 7.5 eV and 3.7 at 9.9 eV.", "The remaining notes are on the crystal's structure and ground state.", "Without a U, the gap in r²SCAN of a compound with moments on an open d shell can be several times too narrow."]}, "run_times": {"this_property": ["HSE06 single point (16 atoms, 32 k-points, spin-polarised): 12 s on 16 vCPUs (AMD EPYC).", "r²SCAN single point with independent-particle optics (16 atoms, 196 k-points, 135 bands, k·p interpolation between the k-points, spin-polarised): 22 s on 16 vCPUs (AMD EPYC).", "r²SCAN single point with independent-particle optics (16 atoms, 196 k-points, 1 k-point for the optics, 35 empty bands, spin-polarised): 11 s on 16 vCPUs (AMD EPYC).", "Together these used 12 vCPU-minutes."]}}